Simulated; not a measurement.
{"formula": "K4YNp3Se8", "space_group": "R-3m", "property": "magnetic ordering temperature, exchange couplings and magnons", "method": {"name": "r²SCAN+rVV10 fit to collinear orders' energies, with a classical Monte Carlo", "program": "The DFT code and UppASD 6.0.2", "known_error": "Our tests had too few crystals with such spins to give its error."}, "notes": ["The couplings are from the energies of collinear orders, with the relaxed crystal held. 11 runs were made, in cells of up to 32 atoms. The k-meshes have 24 to 50 points.", "The Curie–Weiss temperature is much rougher than an ordering temperature, and can have the wrong sign where couplings compete.", "With the same couplings, quantum spins S would have mean-field and Curie–Weiss temperatures (S + 1)/S times as large as these classical ones.", "The remaining notes are on the crystal's structure and ground state.", "A partly filled 5f shell has several states in r²SCAN, and a calculation can end in one that is up to 0.1 eV per atom above the lowest, with another gap and another ranking of the magnetic orders.", "The ground state's moments on neptunium are the spins alone, without the orbital moments that spin–orbit coupling brings. The real moments on neptunium, and their order, may be quite different, or they may vanish.", "r²SCAN puts the filled 5f levels of neptunium too high and the empty ones too low, so the real gap may be much wider than r²SCAN's.", "The ground state's two gaps alone don't show whether spin–orbit coupling has inverted the bands.", "With spin–orbit coupling a gap in r²SCAN+rVV10 is usually too narrow, unless the bands are inverted, so it needn't be nearer the real one than the gap without.", "r²SCAN+rVV10 can choose the wrong magnetic order, or give one to a crystal that really has none."], "caution": "Some of these results are doubtful; see the notes after them.", "structure": {"cell": {"a": 8.553, "c": 22.655}, "sites": [["K", "3a", 0, 0, 0], ["K", "9e", 0.5, 0, 0], ["Y", "3b", 0, 0, 0.5], ["Np", "9d", 0.5, 0, 0.5], ["Se", "6c", 0, 0, 0.2377], ["Se", "18h", 0.1635, 0.8365, 0.5702]], "relaxed_in": "r²SCAN+rVV10", "starting_structure": "a calculated one from the Alexandria database"}, "values": {"curie_temperature_K": null}, "ground_state": {"method": "r²SCAN+rVV10", "program": "dft", "energy_above_hull_meV_per_atom": 0, "magnetic_order": "ferromagnetic"}, "notes_on_the_results": {"notes": ["The fit is too poor for any of the figures below to be given as a value. Such a misfit comes from couplings of more than two spins, from orbitals that are filled differently in different orders, or from longer couplings than could be fitted.", "They are fitted to E = −Σ J e·e over pairs of unit vectors, so a positive J favours parallel spins. There are 5 couplings, out to 8.6 Å, which take in those of longer bonds. Of the couplings, 4 are too small to tell from none, and taken as none. The fit misses the energies by 25 meV per spin, where those energies span 98 meV per spin. The spins are Np 4.0 μB, by the orders' net moments. Spin–orbit coupling is left out, and the functional describes the f moments of Np badly, so what follows may be far from the truth.", "The chief couplings in meV, each with the first atom's number of such neighbours: Np–Np +15.4 (4 at 7.41 Å).", "All of one atom's couplings add up to: Np +61.6 meV.", "In the model this order is stable against every small turn, so no spiral, canting or other order lies lower.", "In a classical Monte Carlo (UppASD) it orders at 105 K, against 238 K in mean field. In one direction its order has next to no stiffness, since its layers or chains are hardly coupled or since couplings cancel, and a lone layer or chain of such spins never quite orders. So the Monte Carlo's figure is only an estimate: the temperature at which the order spreads across the finite sample that was simulated, or across one of its layers. Whether and where the real crystal orders would depend on its anisotropy and on quantum fluctuations, which are left out. The Curie–Weiss temperature is +238 K for these classical spins.", "Magnons, by UppASD's linear spin-wave theory without anisotropy: their band is 46 meV wide, and some spins twist almost freely, at least in one direction, so no stiffness is given for the long waves."]}, "run_times": {"this_property": ["r²SCAN+rVV10 single point, 10 runs (spin-polarised): from 3.2 min (16 atoms, 50 k-points) to 1.7 h (32 atoms, 24 k-points) on 16 vCPUs (Intel Xeon), summing to 6.6 h.", "r²SCAN+rVV10 single point (32 atoms, 24 k-points, spin-polarised): 65 min on 32 vCPUs (Intel Xeon).", "r²SCAN+rVV10 single point, with its SCF unconverged (32 atoms, 24 k-points, spin-polarised): 21 min on 16 vCPUs (Intel Xeon).", "UppASD, classical Heisenberg Monte Carlo temperature scan with the model's ground state and spin waves (3 spins and 6 couplings per cell, supercells of some thousands of spins): 28 s on 16 vCPUs (AMD EPYC).", "Together these used 145 vCPU-hours."]}}